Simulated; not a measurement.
{"formula": "Ti4Rh5Cu", "space_group": "P4/mmm", "property": "electric field gradients and quadrupole couplings", "method": {"name": "r²SCAN", "program": "dft", "known_error": "In our tests on 74 crystals, 83 quadrupole couplings of various elements lay typically 10% from the measured ones, and within 25% four times in five, though small ones can be far off."}, "notes": ["The gradients are for atoms at rest. Vzz is the tensor's principal value of largest size. A coupling is the size of eQVzz/h, for the isotope's tabulated quadrupole moment Q (Stone, IAEA, INDC(NDS)-0833, 2021). A site's number counts its element's sites in the structure's order."], "caution": "Some of these results are doubtful; see the notes after them.", "values": {"sites": {"Ti1": {"Vzz_1e21_V_per_m2": 0.75, "asymmetry": 0.0, "isotope": "49Ti", "quadrupole_coupling_size_MHz": 4.5, "highest_NQR_line_MHz": 0.964}, "Ti2": {"Vzz_1e21_V_per_m2": 1.69, "asymmetry": 0.0, "isotope": "49Ti", "quadrupole_coupling_size_MHz": 10.1, "highest_NQR_line_MHz": 2.16}, "Rh1": {"Vzz_1e21_V_per_m2": -3.55, "asymmetry": 0.0}, "Rh2": {"Vzz_1e21_V_per_m2": -3.75, "asymmetry": 0.0}, "Rh3": {"Vzz_1e21_V_per_m2": -7.11, "asymmetry": 0.0}, "Cu": {"Vzz_1e21_V_per_m2": 2.88, "asymmetry": 0.0, "Vzz_axis": "along c (towards a neighbouring Ti)", "isotope": "63Cu", "quadrupole_coupling_size_MHz": 15.3, "highest_NQR_line_MHz": 7.67}}}, "structure": {"cell": {"a": 3.127, "c": 14.641}, "sites": [["Ti", "2g", 0, 0, 0.1033], ["Ti", "2g", 0, 0, 0.3148], ["Rh", "1c", 0.5, 0.5, 0], ["Rh", "2h", 0.5, 0.5, 0.2037], ["Rh", "2h", 0.5, 0.5, 0.4019], ["Cu", "1b", 0, 0, 0.5]], "relaxed_in": "r²SCAN", "starting_structure": "a calculated one from the Alexandria database"}, "ground_state": {"method": "r²SCAN", "program": "dft", "energy_above_hull_meV_per_atom": 32, "magnetic_order": "none"}, "notes_on_the_results": {"notes": ["By Löwdin's projections, Cu's d orbitals hold 9.74 electrons, and dxy + dx²−y² − (dxz + dyz)/2 − dz² is +0.06, with z along the axis of Vzz. These counts move charge from anions to cations, so they compare only between sites with like neighbours, and to about 0.03 electron. A positive imbalance makes Vzz more positive, but uneven p orbitals, which aren't counted, often outweigh it.", "At Ti1, Ti2, Rh1, Rh2 and Rh3, a coarser mesh of k-points may change the gradient by up to a quarter, or by 0.04 × 10²¹ V/m² where it is small."]}, "run_times": {"this_property": ["r²SCAN single point with electric field gradients (10 atoms, 2,704 k-points): 27 s on 16 vCPUs (AMD EPYC).", "r²SCAN single point with electric field gradients (10 atoms, 1,200 k-points): 47 s on 4 vCPUs (AMD EPYC).", "r²SCAN single point (10 atoms, 676 k-points): 40 s on 4 vCPUs (AMD EPYC).", "Together these used 13 vCPU-minutes."]}}